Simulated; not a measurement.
{"formula": "SnIrTe", "space_group": "P2_1/c", "property": "band gap", "method": {"name": "HSE06, without phonons or spin–orbit coupling, but for the values that name the coupling", "program": "dft", "known_error": "In our tests on nine compounds of Pd, Pt or Ir without moments, none an oxide, fluoride or chloride, HSE06 missed the measured gap by 0.3 eV on average, either way."}, "notes": ["In our tests on eight semiconductors of Ru or Ir, HSE06's gaps were 0.3 eV wider than measured on average, and r²SCAN's were the nearer in six.", "HSE06's band edges were sought on its k-mesh, at points where the ground state's bands lie at or near their edges, and where its own levels pointed to a narrower gap. So a place that symmetry doesn't fix is usually taken from those bands, and is only rough.", "The change that spin–orbit coupling makes to the gap is from HSE06 made self-consistent with it.", "Coordinates of k are in the reciprocal axes of the conventional cell."], "structure": {"cell": {"a": 6.692, "b": 6.634, "c": 6.822, "beta": 115.48}, "sites": [["Sn", "4e", 0.1516, 0.1512, 0.3328], ["Ir", "4e", 0.2343, 0.5025, 0.2126], ["Te", "4e", 0.3449, 0.6271, 0.6254]], "relaxed_in": "r²SCAN", "starting_structure": "a calculated one from the Alexandria database"}, "values": {"band_gap_eV": 0.93, "gap_type": "indirect", "valence_top_at": "zone-boundary point k = (0.5, 0, 0)", "conduction_bottom_at": "near k = (0.19, 0.42, 0.28)", "least_direct_gap_eV": 1.19, "least_direct_gap_at": "zone-boundary point k = (0.5, 0, 0)", "band_gap_with_spin_orbit_eV": 0.89, "least_direct_gap_with_spin_orbit_eV": 1.17}, "ground_state": {"method": "r²SCAN", "program": "dft", "energy_above_hull_meV_per_atom": 2, "band_gap_eV": 0.65, "band_gap_with_spin_orbit_eV": 0.61, "magnetic_order": "none"}, "run_times": {"this_property": ["HSE06 single point with band energies, 2 runs (12 atoms): 24 s (20 k-points, bands at 2 k-points) and 49 s (56 k-points, bands at 9 k-points) on 16 vCPUs.", "HSE06 single point (12 atoms, 56 k-points): 3.4 min on 16 vCPUs (Intel Xeon).", "HSE06+SOC single point with band energies (12 atoms, 20 k-points, bands at 2 k-points): 2.0 min on 32 vCPUs (AMD EPYC).", "Together these used 2.3 vCPU-hours."]}}